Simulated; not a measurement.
{"formula": "SrMnPuO6", "space_group": "P-31c", "property": "Bader charges", "method": {"name": "r²SCAN+U (U = 1.7 eV on Mn and 1 eV on Pu), with Bader's analysis of the density", "program": "our DFT code", "known_error": "In our tests on over 100 crystals, our DFT code's and VASP's mean charges of an element differed by 0.01 e in the median, and by about 0.3 e at most, in perchlorates, where our DFT code's match a calculation with all the electrons."}, "notes": ["A Bader charge is not an oxidation state: in a salt it's usually smaller, and in an alloy it also counts how the atoms share the space.", "Our own script averages the atoms' charges, and gives any maximum of the density on a bond between two like atoms of a non-metal or metalloid to those atoms.", "The values leave out spin–orbit coupling.", "The remaining notes are on the crystal's structure and ground state.", "In our tests on oxides, the gap in r²SCAN with a U missed measured ones by 0.5 eV on average, and was about as often too wide as too narrow.", "r²SCAN+U can choose the wrong magnetic order, or give one to a crystal that really has none."], "caution": "The crystal's structure or ground state is in some doubt; see the notes after the results.", "values": {"mean_charges_e": {"Sr": 1.7, "Mn": 1.99, "Pu": 2.66, "O": -1.06}, "mean_basin_volumes_Å3": {"Sr": 17.7, "Mn": 6.7, "Pu": 14.2, "O": 15.0}}, "structure": {"cell": {"a": 5.278, "c": 10.68}, "sites": [["Sr", "2b", 0, 0, 0], ["Mn", "2c", "1/3", "2/3", 0.25], ["Pu", "2d", "2/3", "1/3", 0.25], ["O", "12i", 0.0217, 0.3816, 0.1495]], "relaxed_in": "r²SCAN+U (U = 1.7 eV on Mn and 1 eV on Pu)", "starting_structure": "a calculated one from the Alexandria database"}, "ground_state": {"method": "r²SCAN+U", "program": "our DFT code", "energy_above_hull_meV_per_atom": 79, "magnetic_order": "ferromagnetic", "kind_of_order_is_decided_in_this_method": false}, "notes_on_the_results": {"notes": ["The remaining notes are on the crystal's structure and ground state.", "The ground state's moments on plutonium are the spins alone, without the orbital moments that spin–orbit coupling brings. The real moments on plutonium, and their order, may be quite different, or they may vanish.", "The magnetic order is undecided, since the lowest states are too close to rank with confidence.", "An order of the f orbitals strains the crystal by up to 0.3% and shifts atoms by up to 0.04 Å, which is averaged out in the structure that is given."]}, "run_times": {"this_property": ["Our DFT code, r²SCAN+U single point with Bader charges (18 atoms, 160 k-points, spin-polarised): 97 s on 16 vCPUs (Intel Xeon)."]}}